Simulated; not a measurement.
{"formula": "HfRh2Sn2", "space_group": "Pmmn", "property": "Bader charges", "method": {"name": "r²SCAN, with Bader's analysis of the density", "program": "our DFT code", "known_error": "In our tests on over 100 crystals, our DFT code's and VASP's mean charges of an element differed by 0.01 e in the median, and by about 0.3 e at most, in perchlorates, where our DFT code's match a calculation with all the electrons."}, "notes": ["Sites are numbered by element in the order of the structure's list, and are given only where an element's atoms differ by 0.05 e or more.", "A Bader charge is not an oxidation state: in a salt it's usually smaller, and in an alloy it also counts how the atoms share the space.", "Our own script averages the atoms' charges, and gives any maximum of the density on a bond between two like atoms of a non-metal or metalloid to those atoms.", "Electrons between the atoms, as in an electride, count as an atom's unless the density has a maximum there.", "The values leave out spin–orbit coupling."], "structure": {"origin_choice": 2, "cell": {"a": 4.481, "b": 4.524, "c": 9.566}, "sites": [["Hf", "2a", 0.25, 0.25, 0.1719], ["Rh", "2b", 0.25, 0.75, 0.3255], ["Rh", "2b", 0.25, 0.75, 0.9928], ["Sn", "2a", 0.25, 0.25, 0.4977], ["Sn", "2a", 0.25, 0.25, 0.8273]], "relaxed_in": "r²SCAN", "starting_structure": "a calculated one from the Alexandria database"}, "values": {"mean_charges_e": {"Hf": 1.71, "Rh": -1.16, "Sn": 0.31}, "charges_of_unlike_sites_e": {"Rh1": -1.23, "Rh2": -1.1}, "mean_basin_volumes_Å3": {"Hf": 14.0, "Rh": 20.5, "Sn": 21.0}}, "ground_state": {"method": "r²SCAN", "program": "our DFT code", "energy_above_hull_meV_per_atom": 21, "magnetic_order": "none"}, "run_times": {"this_property": ["Our DFT code, r²SCAN single point with Bader charges (10 atoms, 486 k-points): 66 s on 4 vCPUs (AMD EPYC)."]}}